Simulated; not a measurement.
{"conductor": "Mo (bcc)", "boundary": "Σ9 (221)[1-10] symmetric tilt boundary", "disorientation_deg": 38.9, "guest": "S", "series": ["The resistance that guests add to the Σ9 (221)[1-10] symmetric tilt boundary of Mo (bcc)", "The resistance that S adds to conductors' grain boundaries"], "method": "Landauer transmission at zero bias between two semi-infinite perfect crystals, from plane-wave PAW DFT in our DFT code, in r²SCAN, PBEsol and LAK (the meta-GGA of Lebeda, Aschebrock and Kümmel), all on one structure. The junction's potential comes from a slab of 95 atoms, with about 15 Å or more of each crystal, k-points that span 38 Å or more, a Gaussian smearing of 0.1 eV and no search for lower electronic states. Each crystal's potential comes from a bulk run of its own. The plane waves fade out smoothly around 450 eV in r²SCAN, 300 eV in PBEsol and 570 eV in LAK. The conductance per area, G, is averaged over the electrons' energies at 300 K, with the atoms at rest, and is summed over 822 inequivalent k-points in r²SCAN, which the program refined. With G₁ and G₂ the perfect crystals' ballistic conductances, the specific resistance is 1/G − (1/G₁ + 1/G₂)/2, a formula that takes the arriving electrons' directions to be randomised. 1 fΩ m² is 10⁻¹⁵ Ω m². Those sizes and methods are of the cell with 3.36 guests per nm². The clean boundary has the same cutoffs, in its own repeat.", "structure_found_by": "The clean boundary is flat, ordered and at 0 K. 2,427 trials on interatomic potentials, ranked by the learned potential PET-MAD, proposed its forms. r²SCAN relaxed the best in a periodic bicrystal, whose boundaries are about 13 Å apart, and this is the lowest that ended soundly, or the simplest that ties with it. It was then set between two perfect crystals at r²SCAN's lattice, which were held at the offset of that bicrystal's grains, and r²SCAN relaxed the 20 Å between them again, in a slab with about 7 Å or more of each. At 1.12 guests per nm², a learned potential proposed the guest's sites, r²SCAN relaxed 7 of them, and the lowest sound one was taken. Each denser cell starts from that site in a smaller repeat, with no new search, so it needn't be the lowest form at its coverage, and whether it would form wasn't calculated. Every cell was relaxed as a bicrystal with guests at one of its two boundaries, whose grains could part and slide, and then between perfect crystals as the clean one was. The guests are an ordered array, and not a random one. The dilute guest had no moment over 0.1 μB, so no cell has spin.", "tests": "On 15 ordered grain boundaries in 11 conductors, 25 Å of each crystal in the slab changed the resistance by at most 0.5%. Relaxing a region about 10 Å thicker around each of those boundaries changed its resistance by at most 2%. As a second code, SIESTA with TBtrans repeated 200 of our smaller ordered boundaries in PBEsol, on the same structures and by the same formula. Of those, 95 had a guest, and 183 were drawn at random. It gave no result on 2 more. Our DFT code's whole resistance differed from SIESTA's by a median 1.3%, and by at most 20%. In seven null tests, in which the guest was the host's own atom in a shaken supercell, the resistance came within 1.5% of the clean boundary's, and our margin for a real change is twice that. Without the refined run, what the guests add in the main method moved by a median 0.2% of the clean boundary's resistance, and by at most 3%, in 51 cells of 19 cases. A null test at copper's coherent twin was then 3.6% off, so without that run the margin is 7% at a boundary that reflects under a tenth.", "lab_check": "We found no usable measurement of what a known amount of an impurity adds to a boundary's resistance. On elemental metals' clean boundaries this method missed its lab check, as in earlier studies, since real polycrystals resisted up to several times as much.", "the_dilute_site": {"about": "In r²SCAN, PBEsol and RPBE, on r²SCAN's structures, scaled to each method's lattice, at a fixed length and at 0 K. A negative energy favours the boundary over the guest's lowest site in the bulk. In 20 tests, twice the area moved such an energy by about 0.04 eV on average (3 to 6% of the mean size), and by 0.2 eV at most. The lab check above isn't of these energies.", "sort": "in place of Mo", "distance_from_the_boundary's_plane_A": 0.52, "segregation_energy_eV": {"r²SCAN": -2.7, "PBEsol": -2.39, "RPBE": -2.38}}, "by_coverage": [{"guests_per_nm2": 1.12, "guests'_spacing_along_their_rows_and_between_those_A": [9.5, 9.4], "doubts": ["Some of these results are doubtful; see the notes after them."], "results": {"r²SCAN": {"specific_resistance_fOhm_m2": 0.901, "conductance_per_fOhm_m2": 0.5757, "perfect_crystal's_ballistic_conductance_per_fOhm_m2": 1.2, "percent_of_channels_reflected": 51.9, "program's_estimate_of_the_k_sum's_error_in_the_conductance_percent": 0.8}, "PBEsol": {"specific_resistance_fOhm_m2": 0.859, "conductance_per_fOhm_m2": 0.6002, "perfect_crystal's_ballistic_conductance_per_fOhm_m2": 1.24, "percent_of_channels_reflected": 51.5, "program's_estimate_of_the_k_sum's_error_in_the_conductance_percent": 0.8}, "LAK": {"specific_resistance_fOhm_m2": 0.954, "conductance_per_fOhm_m2": 0.5487, "perfect_crystal's_ballistic_conductance_per_fOhm_m2": 1.15, "percent_of_channels_reflected": 52.3, "program's_estimate_of_the_k_sum's_error_in_the_conductance_percent": 0.7}}, "clean_boundary's_specific_resistance_fOhm_m2": {"r²SCAN": 0.894, "PBEsol": 0.846, "LAK": 0.944}, "added_resistance_fOhm_m2": {"r²SCAN": 0.008, "PBEsol": 0.013, "LAK": 0.01}, "added_as_percent_of_the_clean": {"r²SCAN": 1, "PBEsol": 2, "LAK": 1}, "agreement": "The change is within our margin of 3% in every method.", "in_r²SCAN": {"guest's_neighbours_within_1.25_times_its_shortest_bonds_A": {"Mo": [2.36, 2.4, 2.46, 2.5, 2.52, 2.53, 2.55]}, "widening_over_the_clean_boundary_A": -0.06, "grains'_slide_from_the_start_A": 0.05, "largest_change_in_a_distance_under_3.5_A_from_the_start_A": 0.03, "guest's_Bader_charge_e": -1.21}, "notes_on_the_results": {"doubts": ["In r²SCAN and PBEsol and LAK this cell or the clean one lacks the second, refined self-consistent run, so their difference is less sure.", "In the transmission's longer slab r²SCAN leaves a force of 0.10 eV/Å on a relaxed atom."]}}, {"guests_per_nm2": 3.36, "guests'_spacing_along_their_rows_and_between_those_A": [4.5, 6.7], "doubts": ["Some of these results are doubtful; see the notes after them."], "results": {"r²SCAN": {"specific_resistance_fOhm_m2": 1.1, "conductance_per_fOhm_m2": 0.5168, "perfect_crystal's_ballistic_conductance_per_fOhm_m2": 1.2, "percent_of_channels_reflected": 56.8, "program's_estimate_of_the_k_sum's_error_in_the_conductance_percent": 0.7}, "PBEsol": {"specific_resistance_fOhm_m2": 1.04, "conductance_per_fOhm_m2": 0.5425, "perfect_crystal's_ballistic_conductance_per_fOhm_m2": 1.24, "percent_of_channels_reflected": 56.2, "program's_estimate_of_the_k_sum's_error_in_the_conductance_percent": 0.8}, "LAK": {"specific_resistance_fOhm_m2": 1.18, "conductance_per_fOhm_m2": 0.4885, "perfect_crystal's_ballistic_conductance_per_fOhm_m2": 1.15, "percent_of_channels_reflected": 57.5, "program's_estimate_of_the_k_sum's_error_in_the_conductance_percent": 0.8}}, "clean_boundary's_specific_resistance_fOhm_m2": {"r²SCAN": 0.894, "PBEsol": 0.846, "LAK": 0.944}, "added_resistance_fOhm_m2": {"r²SCAN": 0.206, "PBEsol": 0.19, "LAK": 0.233}, "added_as_percent_of_the_clean": {"r²SCAN": 23, "PBEsol": 22, "LAK": 25}, "agreement": "All 3 methods with a value have it raise the resistance, by 22% to 25%.", "in_r²SCAN": {"guest's_neighbours_within_1.25_times_its_shortest_bonds_A": {"Mo": [2.35, 2.42, 2.43, 2.46, 2.49, 2.5, 2.51]}, "widening_over_the_clean_boundary_A": -0.18, "grains'_slide_from_the_start_A": 0.17, "largest_change_in_a_distance_under_3.5_A_from_the_start_A": 0.17, "guest's_Bader_charge_e": -1.22}, "notes_on_the_results": {"doubts": ["In r²SCAN and PBEsol and LAK this cell or the clean one lacks the second, refined self-consistent run, so their difference is less sure."]}}], "the_boundary": {"about": "In r²SCAN, for the clean boundary in the periodic bicrystal. A bond joins atoms within 3.8 Å. An atom is disturbed if its neighbours lie, as a root mean square, over a tenth of the shortest bond from their places in either grain.", "lattice_constants_A": [3.151, 3.151, 3.151], "energy_J_m2": 2.258, "excess_volume_A3_per_A2": 0.25, "repeat's_area_A2": 29.8, "the_boundary's_plane_is": "no mirror or glide plane", "disturbed_atoms_per_nm2": 33.6, "net_bonds_missing_per_nm2": 13.4, "shortest_distances_A": {"bicrystal": {"Mo–Mo": 2.41}, "bulk": {"Mo–Mo": 2.73}}}, "structure_at_3.36_guests_per_nm2": {"guest's_place_among_the_atoms_between_counted_from_0": 18, "repeat_in_the_plane_A": [[4.4559, 0.0, 0.0], [2.2279, 6.6838, 0.0]], "lower_crystal": {"fills_the_heights_below_A": 3.031, "vectors_A": [[-4.4559, 0.0, 0.0], [-2.2279, -6.6838, 0.0], [-2.2279, -1.4853, 0.5251]], "atoms_A": [["Mo", 2.22, 1.354, 6.444]]}, "atoms_between_A": [["Mo", 4.449, 3.58, 3.297], ["Mo", 2.22, 2.098, 3.823], ["Mo", 4.449, 0.614, 4.339], ["Mo", 4.447, 5.818, 4.867], ["Mo", 2.222, 4.332, 5.394], ["Mo", 4.449, 2.843, 5.919], ["Mo", 2.223, 1.356, 6.429], ["Mo", 2.22, 6.558, 6.976], ["Mo", 4.452, 5.073, 7.491], ["Mo", 2.22, 3.569, 8.014], ["Mo", 4.45, 2.105, 8.54], ["Mo", 2.215, 0.608, 9.092], ["Mo", 2.227, 5.819, 9.554], ["Mo", 4.446, 4.314, 10.138], ["Mo", 2.222, 2.822, 10.649], ["Mo", 4.413, 1.399, 11.181], ["Mo", 4.486, 6.496, 11.699], ["Mo", 2.191, 5.042, 11.995], ["S", 0.444, 0.463, 13.277], ["Mo", 2.107, 2.327, 13.312], ["Mo", 4.332, 3.759, 13.644], ["Mo", 2.058, 5.163, 14.531], ["Mo", 4.361, 6.627, 14.992], ["Mo", 4.318, 1.514, 15.378], ["Mo", 2.108, 2.943, 15.937], ["Mo", 4.321, 4.411, 16.486], ["Mo", 2.107, 5.922, 17.058], ["Mo", 2.106, 0.729, 17.519], ["Mo", 4.333, 2.214, 18.049], ["Mo", 2.102, 3.689, 18.591], ["Mo", 4.335, 5.178, 19.122], ["Mo", 6.563, 6.675, 19.633], ["Mo", 2.108, 1.473, 20.169], ["Mo", 4.335, 2.957, 20.693], ["Mo", 2.108, 4.44, 21.213], ["Mo", 4.335, 5.926, 21.736], ["Mo", 4.336, 0.718, 22.266]], "upper_crystal": {"fills_the_heights_above_A": 22.525, "vectors_A": [[4.4559, 0.0, 0.0], [2.2279, 6.6838, 0.0], [2.2279, 1.4853, 0.5251]], "atoms_A": [["Mo", 4.336, 5.179, 19.112]]}}, "run_times": ["r²SCAN relaxation between two leads, in our DFT code (63 atoms): 13 s on one H200.", "r²SCAN relaxation of a bicrystal and its third vector, in our DFT code, 2 runs (144 atoms): 137 to 303 s each on 32 vCPUs (AMD EPYC 9755, Intel Xeon).", "r²SCAN relaxation between two leads, in our DFT code, 2 runs (63 to 189 atoms): 224 to 934 s each on 32 vCPUs (AMD EPYC 9755).", "r²SCAN transmission in our DFT code, 3 runs (95 to 285 atoms): 70 to 726 s each on one H100.", "PBEsol transmission in our DFT code, 3 runs (95 to 285 atoms): 64 to 651 s each on one H100.", "LAK transmission in our DFT code, 3 runs (95 to 285 atoms): 82 to 932 s each on one H100.", "r²SCAN relaxation of a bicrystal and its third vector, in our DFT code, 2 runs (48 atoms): 133 to 572 s each on 16 vCPUs (Intel Xeon)."]}